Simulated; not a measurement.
{"formula": "ScAu6Zn8", "space_group": "R-3", "property": "electric field gradients and quadrupole couplings", "method": {"name": "r²SCAN", "program": "dft", "known_error": "These runs use's own PAW data, which differ from the ground state's."}, "notes": ["The gradients are for atoms at rest. Vzz is the tensor's principal value of largest size. A coupling is the size of eQVzz/h, for the isotope's tabulated quadrupole moment Q (Stone, IAEA, INDC(NDS)-0833, 2021). A site's number counts its element's sites in the structure's order.", "Spin–orbit coupling is left out, which can move the gradients at and beside Au. In our tests it moved some heavy elements' by next to nothing, and Bi's in Bi₂Se₃ by over half."], "caution": "Some of these results are doubtful; see the notes after them.", "values": {"sites": {"Sc": {"Vzz_1e21_V_per_m2": 5.55, "asymmetry": 0.0, "isotope": "45Sc", "quadrupole_coupling_size_MHz": 29.5, "highest_NQR_line_MHz": 6.32}, "Au": {"Vzz_1e21_V_per_m2": -14.1, "asymmetry": 0.48, "Vzz_axis": "at 27° to its shortest bond (to Zn)", "isotope": "197Au", "quadrupole_coupling_size_MHz": 186, "highest_NQR_line_MHz": 96.6}, "Zn1": {"Vzz_1e21_V_per_m2": 7.3, "asymmetry": 0.0, "isotope": "67Zn", "quadrupole_coupling_size_MHz": 21.5, "highest_NQR_line_MHz": 6.46}, "Zn2": {"Vzz_1e21_V_per_m2": -5.34, "asymmetry": 0.22, "isotope": "67Zn", "quadrupole_coupling_size_MHz": 15.7, "highest_NQR_line_MHz": 4.68}}}, "structure": {"cell": {"a": 7.587, "c": 15.97}, "sites": [["Sc", "3a", 0, 0, 0], ["Au", "18f", 0.0017, 0.3448, 0.0553], ["Zn", "6c", 0, 0, 0.3332], ["Zn", "18f", 0.0004, 0.3222, 0.8811]], "relaxed_in": "r²SCAN", "starting_structure": "a calculated one from the Alexandria database"}, "ground_state": {"method": "r²SCAN", "program": "dft", "energy_above_hull_meV_per_atom": 55, "magnetic_order": "none"}, "notes_on_the_results": {"notes": ["By Löwdin's projections in the DFT code, Au's d orbitals hold 9.74 electrons, and dxy + dx²−y² − (dxz + dyz)/2 − dz² is 0.00, with z along the axis of Vzz. These counts move charge from anions to cations, so they compare only between sites with like neighbours, and to about 0.03 electron. A positive imbalance makes Vzz more positive, but uneven p orbitals, which aren't counted, often outweigh it.", "The gradient at Au is less sure than the known error says. Those of linear gold(I) were 11 to 38% too small, and those of square-planar gold(III) up to 1.9 mm/s off, most of all where the measured one is near zero.", "At Sc, Zn1 and Zn2, a coarser mesh of k-points may change the gradient by up to a quarter, or by 0.04 × 10²¹ V/m² where it is small."]}, "run_times": {"this_property": ["r²SCAN single point with electric field gradients (15 atoms, 9×9×9 k-mesh): 73 s on 4 vCPUs (Intel Xeon).", "r²SCAN single point with electric field gradients on a coarser k-mesh as a check (15 atoms, 7×7×7 k-mesh): 42 s on 4 vCPUs (Intel Xeon).", "r²SCAN single point (15 atoms, 7×7×7 k-mesh): 21 s on 16 vCPUs (Intel Xeon).", "Together these used 13 vCPU-minutes."]}}